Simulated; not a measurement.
{"series": "Wet etching of Ge(GeH₃)₂F–GeH₃, with 3 further water molecules", "what_changes": "the etchant", "about": "These values are gathered from the members' own records, and the series may have further members that aren't given here. A pair of members is compared in the methods that have both. The methods disagree on it if two put it in opposite orders, each by more than any stated margin, and it's otherwise too close to tell if one is within that margin. Signs are counted likewise. A percentage is null where the mean size is within the margin. Agreement between methods doesn't show that they're right.", "quantities": [{"quantity": "the free-energy barrier at 25 °C, in kJ/mol, as the largest rise from the separate reactants, their complex or an intermediate", "methods_and_checks": ["Each cluster is a free molecule, whose name gives the bond that breaks after a dash, or as atoms 1 and 2 of its SMILES, and one step's rate isn't a film's etch rate. The functionals' values are def2-TZVPD single points by PySCF 2.15.1, in SMD water unless another continuum is named, on B3LYP-D4's structures, which a learned potential proposed, and with B3LYP-D4's vibrations. Any CCSD(T) is Psi4 1.11's DLPNO, with MP2's correction to the basis limit and ωB97M-V's solvation. The separate reactants are the cluster alone, and the etchant with its waters, each at 1 mol/L but for water, which is pure. Every method's barrier is along the path whose top is the lowest found by ωB97M-V, though it may start from a minimum beside that path, and every method's highest free energy is on that same path, which needn't be the lowest by the other methods. These calculations missed their check against measurements. ωB97M-V's barriers are 13 kJ/mol (17%) off on average for molecules in water, and order 49 of 53 clearly different pairs rightly, but its differences are about as far off as the measured ones are large. Against films' etch rates it's 27 kJ/mol (30%) off for Si, Ge and their compounds, and 44 (54%) too low for metals' oxides. It orders only 24 of 35 clear pairs of films rightly, and wrongly makes nitride faster than silica in dilute HF, and Ge slower than Si in H₂O₂.", {"for": ["OH⁻"], "about": "Water's own path also runs in such a bath, so a barrier above water's doesn't mean that this etchant slows the step."}, {"for": ["H₂O₂, as an oxidant", "HO₂⁻, as an oxidant", "peracetic acid, as an oxidant"], "about": "In our oxidations by peroxides, ωB97M-V is on average 14 kJ/mol (about 12% of the barrier) above CCSD(T) at 100 highest saddles whose O–O is over 1.7 Å, by up to 49, but on average level with it at 292 shorter ones. So a barrier with a long O–O is probably too high, and its choice between two mechanisms with unlike O–O lengths is unreliable."}, {"for": ["H₂O₂, as an oxidant", "HO₂⁻, as an oxidant", "peracetic acid, as an oxidant"], "about": "The products' complex is the lowest oxidised form that was found, which may lie further steps beyond the last saddle."}], "members": [{"member": "water", "note": "Direct. Its record lists a doubt.", "ωB97M-V": 151.5, "PBE0-D3(BJ)": 149.4, "r²SCAN-D4": 146.2, "LC-ωPBE-D3(BJ)": 165.3, "ωB97M-V in C-PCM": 162.6}, {"member": "OH⁻", "note": "Associative.", "ωB97M-V": 93.8, "PBE0-D3(BJ)": 83.5, "r²SCAN-D4": 76.1, "LC-ωPBE-D3(BJ)": 101.5, "ωB97M-V in C-PCM": 85.9}, {"member": "HF", "note": "Direct.", "ωB97M-V": 145.7, "PBE0-D3(BJ)": 152.2, "r²SCAN-D4": 140.1, "LC-ωPBE-D3(BJ)": 159.2, "ωB97M-V in C-PCM": 166.5}, {"member": "F⁻", "note": "Associative. Its record lists a doubt.", "ωB97M-V": 131.0, "PBE0-D3(BJ)": 135.9, "r²SCAN-D4": 119.2, "LC-ωPBE-D3(BJ)": 148.0, "ωB97M-V in C-PCM": 115.2}, {"member": "HF₂⁻", "note": "Associative.", "ωB97M-V": 133.3, "PBE0-D3(BJ)": 142.9, "r²SCAN-D4": 126.6, "LC-ωPBE-D3(BJ)": 155.7, "ωB97M-V in C-PCM": 128.1}, {"member": "H₂O₂, as an oxidant", "note": "Oxidation in several steps.", "ωB97M-V": 133.7, "PBE0-D3(BJ)": 123.4, "r²SCAN-D4": 88.5, "LC-ωPBE-D3(BJ)": 155.9, "ωB97M-V in C-PCM": 137.1}, {"member": "HO₂⁻, as an oxidant", "note": "Oxidation in several steps.", "ωB97M-V": 89.6, "PBE0-D3(BJ)": 77.2, "r²SCAN-D4": 40.1, "LC-ωPBE-D3(BJ)": 119.1, "ωB97M-V in C-PCM": 84.5}, {"member": "peracetic acid, as an oxidant", "note": "Oxidation in one step.", "ωB97M-V": 128.0, "PBE0-D3(BJ)": 114.4, "r²SCAN-D4": 77.5, "LC-ωPBE-D3(BJ)": 148.4, "ωB97M-V in C-PCM": 143.7}], "agreement": {"margin": 4.0, "all methods": {"on_each_member's_sign": {"agree": 8, "disagree": 0}, "on_each_pair's_order": {"agree": 17, "disagree": 6, "too_close_to_tell": 5}}, "PBE0-D3(BJ) against ωB97M-V": {"on_each_member's_sign": {"agree": 8, "disagree": 0}, "on_each_pair's_order": {"agree": 23, "disagree": 0, "too_close_to_tell": 5}, "mean_difference": -3.46, "mean_absolute_difference_as_percent_of_the_mean_size": 6.9, "mean_absolute_difference_in_changes_between_members_as_percent_of_their_mean_size": 43.6}, "r²SCAN-D4 against ωB97M-V": {"on_each_member's_sign": {"agree": 8, "disagree": 0}, "on_each_pair's_order": {"agree": 23, "disagree": 0, "too_close_to_tell": 5}, "mean_difference": -24.0, "mean_absolute_difference_as_percent_of_the_mean_size": 19.1, "mean_absolute_difference_in_changes_between_members_as_percent_of_their_mean_size": 92.3}, "LC-ωPBE-D3(BJ) against ωB97M-V": {"on_each_member's_sign": {"agree": 8, "disagree": 0}, "on_each_pair's_order": {"agree": 21, "disagree": 1, "too_close_to_tell": 6}, "mean_difference": 18.3, "mean_absolute_difference_as_percent_of_the_mean_size": 14.6, "mean_absolute_difference_in_changes_between_members_as_percent_of_their_mean_size": 31.7}, "ωB97M-V in C-PCM against ωB97M-V": {"on_each_member's_sign": {"agree": 8, "disagree": 0}, "on_each_pair's_order": {"agree": 20, "disagree": 2, "too_close_to_tell": 6}, "mean_difference": 2.12, "mean_absolute_difference_as_percent_of_the_mean_size": 8.4, "mean_absolute_difference_in_changes_between_members_as_percent_of_their_mean_size": 60.6}}}, {"quantity": "the path's highest free energy above the separate reactants at 25 °C, in kJ/mol", "methods_and_checks": ["Each cluster is a free molecule, whose name gives the bond that breaks after a dash, or as atoms 1 and 2 of its SMILES, and one step's rate isn't a film's etch rate. The functionals' values are def2-TZVPD single points by PySCF 2.15.1, in SMD water unless another continuum is named, on B3LYP-D4's structures, which a learned potential proposed, and with B3LYP-D4's vibrations. Any CCSD(T) is Psi4 1.11's DLPNO, with MP2's correction to the basis limit and ωB97M-V's solvation. The separate reactants are the cluster alone, and the etchant with its waters, each at 1 mol/L but for water, which is pure. Every method's barrier is along the path whose top is the lowest found by ωB97M-V, though it may start from a minimum beside that path, and every method's highest free energy is on that same path, which needn't be the lowest by the other methods. These calculations missed their check against measurements. ωB97M-V's barriers are 13 kJ/mol (17%) off on average for molecules in water, and order 49 of 53 clearly different pairs rightly, but its differences are about as far off as the measured ones are large. Against films' etch rates it's 27 kJ/mol (30%) off for Si, Ge and their compounds, and 44 (54%) too low for metals' oxides. It orders only 24 of 35 clear pairs of films rightly, and wrongly makes nitride faster than silica in dilute HF, and Ge slower than Si in H₂O₂.", {"for": ["OH⁻"], "about": "Water's own path also runs in such a bath, so a barrier above water's doesn't mean that this etchant slows the step."}, {"for": ["H₂O₂, as an oxidant", "HO₂⁻, as an oxidant", "peracetic acid, as an oxidant"], "about": "In our oxidations by peroxides, ωB97M-V is on average 14 kJ/mol (about 12% of the barrier) above CCSD(T) at 100 highest saddles whose O–O is over 1.7 Å, by up to 49, but on average level with it at 292 shorter ones. So a barrier with a long O–O is probably too high, and its choice between two mechanisms with unlike O–O lengths is unreliable."}, {"for": ["H₂O₂, as an oxidant", "HO₂⁻, as an oxidant", "peracetic acid, as an oxidant"], "about": "The products' complex is the lowest oxidised form that was found, which may lie further steps beyond the last saddle."}], "members": [{"member": "water", "ωB97M-V": 151.5, "PBE0-D3(BJ)": 149.4, "r²SCAN-D4": 146.2, "LC-ωPBE-D3(BJ)": 165.3, "ωB97M-V in C-PCM": 162.6}, {"member": "OH⁻", "ωB97M-V": 83.7, "PBE0-D3(BJ)": 82.9, "r²SCAN-D4": 70.9, "LC-ωPBE-D3(BJ)": 93.8, "ωB97M-V in C-PCM": 72.6}, {"member": "HF", "ωB97M-V": 145.7, "PBE0-D3(BJ)": 152.2, "r²SCAN-D4": 140.1, "LC-ωPBE-D3(BJ)": 159.2, "ωB97M-V in C-PCM": 166.5}, {"member": "F⁻", "ωB97M-V": 131.0, "PBE0-D3(BJ)": 135.9, "r²SCAN-D4": 119.2, "LC-ωPBE-D3(BJ)": 148.0, "ωB97M-V in C-PCM": 115.2}, {"member": "HF₂⁻", "ωB97M-V": 133.3, "PBE0-D3(BJ)": 142.9, "r²SCAN-D4": 126.6, "LC-ωPBE-D3(BJ)": 155.7, "ωB97M-V in C-PCM": 128.1}, {"member": "H₂O₂, as an oxidant", "ωB97M-V": 133.7, "PBE0-D3(BJ)": 123.4, "r²SCAN-D4": 88.5, "LC-ωPBE-D3(BJ)": 155.9, "ωB97M-V in C-PCM": 137.1}, {"member": "HO₂⁻, as an oxidant", "ωB97M-V": 89.6, "PBE0-D3(BJ)": 77.2, "r²SCAN-D4": 40.1, "LC-ωPBE-D3(BJ)": 119.1, "ωB97M-V in C-PCM": 78.5}, {"member": "peracetic acid, as an oxidant", "ωB97M-V": 128.0, "PBE0-D3(BJ)": 114.4, "r²SCAN-D4": 77.5, "LC-ωPBE-D3(BJ)": 148.4, "ωB97M-V in C-PCM": 143.7}], "agreement": {"margin": 4.0, "all methods": {"on_each_member's_sign": {"agree": 8, "disagree": 0}, "on_each_pair's_order": {"agree": 18, "disagree": 6, "too_close_to_tell": 4}}, "PBE0-D3(BJ) against ωB97M-V": {"on_each_member's_sign": {"agree": 8, "disagree": 0}, "on_each_pair's_order": {"agree": 22, "disagree": 1, "too_close_to_tell": 5}, "mean_difference": -2.27, "mean_absolute_difference_as_percent_of_the_mean_size": 6.0, "mean_absolute_difference_in_changes_between_members_as_percent_of_their_mean_size": 39.2}, "r²SCAN-D4 against ωB97M-V": {"on_each_member's_sign": {"agree": 8, "disagree": 0}, "on_each_pair's_order": {"agree": 23, "disagree": 1, "too_close_to_tell": 4}, "mean_difference": -23.4, "mean_absolute_difference_as_percent_of_the_mean_size": 18.8, "mean_absolute_difference_in_changes_between_members_as_percent_of_their_mean_size": 84.2}, "LC-ωPBE-D3(BJ) against ωB97M-V": {"on_each_member's_sign": {"agree": 8, "disagree": 0}, "on_each_pair's_order": {"agree": 22, "disagree": 0, "too_close_to_tell": 6}, "mean_difference": 18.6, "mean_absolute_difference_as_percent_of_the_mean_size": 14.9, "mean_absolute_difference_in_changes_between_members_as_percent_of_their_mean_size": 27.0}, "ωB97M-V in C-PCM against ωB97M-V": {"on_each_member's_sign": {"agree": 8, "disagree": 0}, "on_each_pair's_order": {"agree": 21, "disagree": 2, "too_close_to_tell": 5}, "mean_difference": 0.975, "mean_absolute_difference_as_percent_of_the_mean_size": 9.5, "mean_absolute_difference_in_changes_between_members_as_percent_of_their_mean_size": 60.1}}}, {"quantity": "the free energy of the whole reaction with the neutral reagent, between separate molecules with no explicit water at 25 °C, in kJ/mol", "methods_and_checks": ["Each cluster is a free molecule, whose name gives the bond that breaks after a dash, or as atoms 1 and 2 of its SMILES, and one step's rate isn't a film's etch rate. The functionals' values are def2-TZVPD single points by PySCF 2.15.1, in SMD water unless another continuum is named, on B3LYP-D4's structures, which a learned potential proposed, and with B3LYP-D4's vibrations. Any CCSD(T) is Psi4 1.11's DLPNO, with MP2's correction to the basis limit and ωB97M-V's solvation. The separate reactants are the cluster alone, and the etchant with its waters, each at 1 mol/L but for water, which is pure.", "Against eight measured equilibria, ωB97M-V's net reactions are 28 kJ/mol (109%) too favourable for the four in which HF replaces a borate's OH, and 6 (47%) off on average for the rest.", {"for": ["HF"], "about": "Against the NBS tables (Wagman et al., J. Phys. Chem. Ref. Data 11, Suppl. 2, 1982), ωB97M-V in SMD hydrates a lone HF 14 kJ/mol (43%) too weakly, and a water 4 kJ/mol (16%) too strongly, which by itself makes the side with HF too high."}], "members": [{"member": "water", "ωB97M-V": -13.1, "PBE0-D3(BJ)": -0.2, "r²SCAN-D4": -12.2, "LC-ωPBE-D3(BJ)": -7.8, "CCSD(T)": -6.3, "ωB97M-V in C-PCM": -13.5}, {"member": "HF", "ωB97M-V": -41.6, "PBE0-D3(BJ)": -26.5, "r²SCAN-D4": -41.5, "LC-ωPBE-D3(BJ)": -34.6, "CCSD(T)": -30.4, "ωB97M-V in C-PCM": -37.1}, {"member": "H₂O₂, as an oxidant", "ωB97M-V": -366.3, "PBE0-D3(BJ)": -349.1, "r²SCAN-D4": -360.2, "LC-ωPBE-D3(BJ)": -363.7, "CCSD(T)": -371.9, "ωB97M-V in C-PCM": -361.5}, {"member": "peracetic acid, as an oxidant", "ωB97M-V": -369.7, "PBE0-D3(BJ)": -350.1, "r²SCAN-D4": -354.0, "LC-ωPBE-D3(BJ)": -368.1, "CCSD(T)": -372.5, "ωB97M-V in C-PCM": -363.0}], "agreement": {"margin": 4.0, "all methods": {"on_each_member's_sign": {"agree": 3, "disagree": 0, "too_close_to_tell": 1}, "on_each_pair's_order": {"agree": 5, "disagree": 1}}, "PBE0-D3(BJ) against ωB97M-V": {"on_each_member's_sign": {"agree": 3, "disagree": 0, "too_close_to_tell": 1}, "on_each_pair's_order": {"agree": 5, "disagree": 0, "too_close_to_tell": 1}, "mean_difference": 16.2, "mean_absolute_difference_as_percent_of_the_mean_size": 8.2, "mean_absolute_difference_in_changes_between_members_as_percent_of_their_mean_size": 1.6}, "r²SCAN-D4 against ωB97M-V": {"on_each_member's_sign": {"agree": 4, "disagree": 0}, "on_each_pair's_order": {"agree": 5, "disagree": 0, "too_close_to_tell": 1}, "mean_difference": 5.7, "mean_absolute_difference_as_percent_of_the_mean_size": 2.9, "mean_absolute_difference_in_changes_between_members_as_percent_of_their_mean_size": 3.7}, "LC-ωPBE-D3(BJ) against ωB97M-V": {"on_each_member's_sign": {"agree": 4, "disagree": 0}, "on_each_pair's_order": {"agree": 5, "disagree": 0, "too_close_to_tell": 1}, "mean_difference": 4.12, "mean_absolute_difference_as_percent_of_the_mean_size": 2.1, "mean_absolute_difference_in_changes_between_members_as_percent_of_their_mean_size": 1.4}, "CCSD(T) against ωB97M-V": {"on_each_member's_sign": {"agree": 4, "disagree": 0}, "on_each_pair's_order": {"agree": 5, "disagree": 0, "too_close_to_tell": 1}, "mean_difference": 2.4, "mean_absolute_difference_as_percent_of_the_mean_size": 3.3, "mean_absolute_difference_in_changes_between_members_as_percent_of_their_mean_size": 4.3}, "ωB97M-V in C-PCM against ωB97M-V": {"on_each_member's_sign": {"agree": 4, "disagree": 0}, "on_each_pair's_order": {"agree": 5, "disagree": 0, "too_close_to_tell": 1}, "mean_difference": 3.9, "mean_absolute_difference_as_percent_of_the_mean_size": 2.1, "mean_absolute_difference_in_changes_between_members_as_percent_of_their_mean_size": 1.5}}}]}